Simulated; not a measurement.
{"formula": "NiRhNbO6", "space_group": "P4_2nm", "property": "a calculation that gave no result", "of": {"calculation": "a switching path"}, "method": {"name": "a switching path, for the crystal as relaxed in r²SCAN+U (U = 2.4 eV on Ni)", "program": "The DFT code for the ground state"}, "notes": ["The remaining notes are on the crystal's structure and ground state.", "r²SCAN+U can choose the wrong magnetic order, or give one to a crystal that really has none."], "caution": "Some of these results are doubtful; see the notes after them.", "structure": {"cell": {"a": 4.615, "c": 9.117}, "sites": [["Ni", "2a", 0, 0, 0], ["Rh", "2a", 0, 0, 0.3346], ["Nb", "2a", 0, 0, 0.6653], ["O", "4c", 0.1947, 0.1947, 0.5015], ["O", "4c", 0.1969, 0.1969, 0.1721], ["O", "4c", 0.2075, 0.2075, 0.8285]], "relaxed_in": "r²SCAN+U (U = 2.4 eV on Ni)", "starting_structure": "a calculated one from the Alexandria database"}, "ground_state": {"method": "r²SCAN+U", "program": "dft", "energy_above_hull_meV_per_atom": 89, "magnetic_order": "antiferromagnetic"}, "notes_on_the_results": {"notes": ["Those differ slightly, which adds to the error of any difference between the runs, and can by itself fail a check.", "The polarisation would be the change from a reference, a non-polar structure halfway to the reversed crystal, and each one that DFT was given couldn't be relaxed, or changed too far as it relaxed. The search found only far references, which take a large shear, or a shift of over 1.2 Å for some atom or 0.56 Å as a root mean square. A real crystal may well not switch by so long a route.", "The remaining notes are on the crystal's structure and ground state.", "The crystal has moments on Rh, which has no U, and in our tests on such compounds the gap in r²SCAN+U was typically a third of HSE06's.", "The ground state leaves out spin–orbit coupling, which is strong on Rh, and can change or remove the moments, and with them the order and any gap."]}, "run_times": {"this_calculation": ["The learned potential PET-OMat, screening of polarisation-switching paths (36 atoms, 2 paths): 17 s on 4 vCPUs (Intel Xeon).", "r²SCAN+U relaxation, with its SCF unconverged, 5 runs (36 atoms, spin-polarised): from 2.7 min (50 k-points) to 4.8 min (75 k-points, 2 steps) on 16 vCPUs (AMD EPYC), summing to 20 min.", "r²SCAN+U relaxation, unconverged, 2 runs (36 atoms, spin-polarised, 40 steps): 71 min (50 k-points) and 1.7 h (75 k-points) on 32 vCPUs.", "r²SCAN+U relaxation, 6 runs (36 atoms, spin-polarised): from 26 s (48 k-points, 2 steps) to 2.8 min (45 k-points, 13 steps) on 16 vCPUs, summing to 7.8 min.", "r²SCAN+U single point, 4 runs (36 atoms, spin-polarised): from 28 s (96 k-points) to 2.6 min (256 k-points) on 16 vCPUs, summing to 5.7 min.", "r²SCAN+U relaxation, stopped by an error (36 atoms, 75 k-points, spin-polarised, 40 steps): 76 min on 32 vCPUs (AMD EPYC).", "r²SCAN+U relaxation, 2 runs (36 atoms, 75 k-points, spin-polarised, 25 steps): 45 to 54 min each on 32 vCPUs.", "Together these used 195 vCPU-hours."]}}